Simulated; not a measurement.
{"formula": "BaNp2F11", "space_group": "Ima2", "property": "magnetic ground state among collinear orders", "method": {"name": "r²SCAN+U (U = 1 eV on Np)", "program": "dft", "known_error": "Our tests don't give its error for the magnetic order of a compound of Np or Pu, and it can choose the wrong order, or give one to a crystal that really has none."}, "notes": ["The moments are spins alone, and a site's is that within a sphere whose radius is about 0.4 of its atom's shortest bond.", "A label such as Np2 counts that element's sites, in the structure's order.", "The values with spin–orbit coupling rest on a further run, with no atom moved and the spins started along c. All the others leave it out. A small change in an actinide's spin doesn't show that the coupling matters little.", "The moments on neptunium are the spins alone, without the orbital moment, which opposes the spin and is usually as large or larger. The real moments on neptunium, and their order, may be quite different, or they may vanish.", "The ground state's two gaps alone don't show whether spin–orbit coupling has inverted the bands.", "With spin–orbit coupling a gap in r²SCAN+U is usually too narrow, unless the bands are inverted, so it needn't be nearer the real one than the gap without.", "With a U, an order of the f orbitals can distort a crystal far more than it really does."], "caution": "Some of these results are doubtful; see the notes after them.", "structure": {"cell": {"a": 12.212, "b": 8.495, "c": 10.698}, "sites": [["Ba", "4a", 0, 0, 0], ["Np", "4b", 0.25, 0.1406, 0.3268], ["Np", "4b", 0.25, 0.6481, 0.1857], ["F", "4b", 0.25, 0.0063, 0.5078], ["F", "4b", 0.25, 0.1407, 0.7299], ["F", "4b", 0.25, 0.6274, 0.7977], ["F", "8c", 0.1185, 0.5876, 0.3117], ["F", "8c", 0.1257, 0.093, 0.2004], ["F", "8c", 0.1264, 0.7288, 0.5807], ["F", "8c", 0.1287, 0.2482, 0.432]], "relaxed_in": "r²SCAN+U (U = 1 eV on Np)", "starting_structure": "a calculated one from the Alexandria database"}, "values": {"magnetic_order": "ferromagnetic", "kind_of_order_is_decided_in_this_method": false, "net_moment_μB_per_formula_unit": 5.0, "magnetisation_T": 0.21, "site_moments_μB": {"Np2": 2.55, "Np1": 1.79, "F5": -0.04, "F7": -0.03}, "with_spin_orbit": {"sizes_of_spin_moments_μB": {"Np": {"from": 1.67, "to": 2.41}}, "net_spin_moment_μB_per_formula_unit": 4.75}, "without_it_on_the_same_k_points": {"sizes_of_spin_moments_μB": {"Np": {"from": 1.79, "to": 2.55}}, "net_spin_moment_μB_per_formula_unit": 5.0}, "list_of_orders": [{"order": "parallel spins", "energy_meV_per_magnetic_atom": 0}, {"order": "spins opposed in none of the Np1–Np2 pairs at 4.45 Å, none at 4.56 Å and half at 6.54 Å", "energy_meV_per_magnetic_atom": 0.0}, {"order": "spins opposed in none of the Np1–Np2 pairs at 4.45 Å, none at 4.56 Å and all at 6.54 Å", "energy_meV_per_magnetic_atom": 0.1}, {"order": "spins opposed in all of the Np1–Np2 pairs at 4.45 Å, none at 4.56 Å and half at 6.54 Å", "energy_meV_per_magnetic_atom": 0.2}, {"order": "spins opposed in all of the Np1–Np2 pairs at 4.45 Å, all at 4.56 Å and none at 6.54 Å", "energy_meV_per_magnetic_atom": 1.1}]}, "ground_state": {"method": "r²SCAN+U", "program": "dft", "energy_above_hull_meV_per_atom": 11}, "notes_on_the_results": {"notes": ["By their coarse meshes of k-points, the list's energies can be several meV off.", "The crystal's relaxation began in space group Ibam with 28 atoms in the primitive cell, and didn't keep that symmetry.", "The magnetic order is undecided, since the lowest states are too close to rank with confidence. One of them has opposed spins and no net moment, and the values are for another. The pairs that F bridges at over 140° are Np–F–Np at 4.45 Å (156°) and 4.56 Å (162 to 176°).", "This is the lowest state found from 16 collinear starts. The list's distances and energies, per Np, are from rougher runs with fewer k-points, on the structure relaxed from parallel spins. With the full k-points, and relaxed only where that promised a gain, the best other state of short period (spins opposed in none of the pairs at 4.45 Å, none at 4.56 Å and all at 6.54 Å) lies 0.1 meV per Np higher. An order that turns over less often, as with two layers up and two down, or unevenly, as with one spin in four, lies closer to parallel spins, at 0.0 meV per Np with the full k-points, but isn't counted as the best other state. In the rougher runs, an opposed order at +1.2 meV per Np has a gap in r²SCAN+U that is 0.05 eV narrower than parallel spins'. The list leaves out further states, from +0.3 up.", "The electrons with a U may settle in several states, and this is the lowest that a search found in this cell. The orbitals with a U have less symmetry than the starting structure, and the atoms were free to follow."]}}